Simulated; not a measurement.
{"material": "amorphous SiO₂/largely crystalline HfO₂ with an oxide layer of 50% Al and 50% Ra", "family": "dipole layers between amorphous silica and largely crystalline hafnia", "design": {"dopant": "Ra", "codopant": "Al", "share": 50}, "added_cations_1e14_per_cm2": {"Al": 3.63, "Ra": 3.63}, "method": "Learned potentials made this structure. NEP89 quenched the two films, and PET-MAD relaxed them, and then, with every mass set to 25 u, melted the middle of the stack at 5000 K, held it at 3200 K for 4.5 ps, cooled it to 1400 K in 9 ps and then to 100 K, and relaxed it. r²SCAN at 500 eV (PAW, Γ point, dipole correction) then relaxed it for up to 12 steps, towards 0.12 eV/Å. Atoms tagged 0 stayed where the potentials put them, and those tagged 2 moved as one body. The undoped stacks' and crystalline oxides' values were calculated beforehand in the DFT code, with the same PAW files. A threshold shift is the vacuum step of a blank, which is the same stack with a layer of HfO₂, less this stack's.", "check_against_measurements": "This method missed its check: for six elements, differences between mean shifts were 0.32 V off, where 0.25 was allowed and predicting no change gives 0.44. That supports a large change's direction, and not its size. The other quantities are unchecked. Measured with Al alone, in other stacks: +40 mV for each 10¹⁴/cm² (Suarez-Segovia et al., IEEE Electron Device Letters), and +0.12 V for 0.56 nm of its oxide (Zheng et al., IEEE Transactions on Electron Devices, 2022). No measured shift was compared for Ra.", "limits": "There is no silicon channel, gate metal or fixed charge, and the layer was put at the interface by hand. The potentials have no explicit long-range electrostatics. PET-MAD's energies favour large dipoles more than r²SCAN's do, so it probably exaggerates differences between layers. The slab's free faces can set its gap. The melt's height is fixed by an assumed volume for each oxide, which the added thickness mostly repeats.", "note": "This is one small glass. Its step scatters from glass to glass by 0.6 to 1.2 V, depending on the layer, so only the mean of many is a prediction. A state's shares are as the DFT code divides it among the atoms, and another division would give other shares.", "zero_of_the_shifts": "The blank only adds HfO₂ to HfO₂, which should shift nothing, yet its vacuum step lies 0.26 ± 0.05 V from that of the stack with no layer, for an unknown cause. So the zero of these shifts is unsure by about that much, and those from the blank were mostly more negative than the measured ones.", "threshold_shift_of_all_cells_V": {"mean": -0.494, "standard_error": 0.077, "cells": 127, "mean_from_the_stack_with_no_layer": -0.227}, "r2SCAN": {"vacuum_step_hafnia_less_silica_eV": -2.265, "slab_gap_eV": 3.247, "highest_filled_state_shares": {"Si": 0.04, "O": 0.92, "Hf": 0.0, "Ra": 0.04, "Al": 0.0}, "lowest_empty_state_shares": {"Si": 0.0, "O": 0.4, "Hf": 0.6, "Ra": 0.0, "Al": 0.0}, "threshold_shift_V": 1.414, "largest_force_left_eV_per_angstrom": 0.118, "dopants": {"Al": {"effective_coordination_number": 4.16, "oxygen_bond_angstrom": 1.795, "share_of_its_oxygens_on_Si": 0.14, "share_of_its_oxygens_on_Hf": 0.71}, "Ra": {"effective_coordination_number": 5.55, "oxygen_bond_angstrom": 2.802, "share_of_its_oxygens_on_Si": 0.39, "share_of_its_oxygens_on_Hf": 0.5}}, "Si_O_Si_bridges": 45, "oxygens_on_one_Si": 6, "O_O_bonds": 0}, "structure_from_the_learned_potentials": {"cell_angstrom": [10.5, 10.5, 29.0], "elements": "Si O Si O O O O O O Si O O O O Si Si O Si O Si O O O O Si O Si Si O O Si O O Si Si Si O O O Si O Si O O O Si Si Si Si O O O O O O O O O O O Si Si O O Si O O Si O O O O O O O Hf Hf O O Hf O O O Hf O O Hf O Hf O O Hf O Hf O O Hf Hf O O Hf O O Hf O O O O Hf Hf Hf O O O O O Hf O Hf O O O O O O O O Hf Hf O O O Hf Hf Hf O O O O O O Hf Hf O O O O O Ra O Ra O O Al Ra Al Al Ra O O O Al", "tags": "000101000011010100011110011110011111011001010010000110010001110111100011112121111121212121212111112212112121222211122122222112111221221212221222111111111111111111", "positions_angstrom": [[9.522, 5.212, 6.406], [1.116, 10.161, 7.616], [8.882, 2.516, 6.399], [2.122, 9.588, 11.455], [2.77, 6.05, 5.573], [8.237, 3.332, 12.414], [8.828, 3.955, 5.622], [6.67, 3.954, 8.972], [2.35, 8.626, 5.691], [1.227, 9.735, 6.026], [8.513, 8.206, 12.633], [7.427, 5.719, 11.848], [7.623, 1.512, 6.132], [4.499, 8.41, 9.927], [9.323, 7.994, 6.345], [3.412, 4.399, 9.154], [2.025, 3.406, 5.311], [4.542, 7.228, 8.856], [2.175, 1.933, 7.361], [3.195, 0.136, 10.84], [8.552, 1.167, 10.776], [0.876, 1.726, 9.671], [0.854, 2.892, 12.213], [5.944, 7.46, 8.037], [6.15, 8.318, 6.658], [0.666, 8.174, 12.936], [7.692, 7.281, 11.593], [9.85, 7.998, 9.484], [2.996, 0.263, 9.249], [8.635, 5.38, 7.773], [1.447, 2.0, 5.904], [6.892, 9.774, 10.252], [6.268, 2.206, 11.014], [5.586, 9.104, 10.896], [8.732, 4.72, 11.718], [1.613, 2.628, 10.854], [1.71, 0.561, 5.183], [4.326, 3.104, 9.454], [2.696, 6.965, 12.049], [3.375, 7.465, 6.141], [9.518, 6.581, 5.563], [7.641, 1.922, 11.91], [7.717, 8.217, 6.238], [4.243, 5.765, 9.502], [3.365, 7.484, 7.767], [2.111, 4.739, 6.287], [9.74, 8.552, 13.582], [8.258, 4.146, 8.748], [6.875, 0.624, 7.298], [3.033, 4.495, 7.582], [9.944, 7.774, 7.851], [7.552, 1.153, 13.379], [9.913, 5.49, 12.4], [5.924, 9.937, 6.75], [8.842, 2.826, 7.997], [9.657, 9.563, 9.888], [4.935, 7.755, 5.686], [0.576, 4.932, 6.785], [10.242, 9.147, 5.657], [0.725, 7.594, 10.262], [8.302, 10.415, 9.767], [5.852, 2.645, 9.474], [5.98, 1.523, 8.29], [8.5, 7.329, 10.154], [1.619, 8.016, 11.588], [9.005, 4.329, 10.154], [6.183, 7.917, 11.804], [1.67, 0.915, 8.514], [10.326, 1.927, 6.027], [8.086, 10.448, 8.143], [2.159, 4.037, 10.165], [9.628, 7.699, 14.958], [1.493, 9.562, 16.517], [9.607, 4.126, 17.906], [1.313, 4.632, 23.812], [1.181, 10.469, 18.352], [8.318, 6.077, 22.282], [4.696, 10.388, 16.193], [9.838, 2.216, 15.2], [10.0, 7.858, 19.742], [6.747, 6.184, 18.199], [1.212, 1.149, 20.153], [6.561, 2.242, 21.806], [10.044, 2.602, 19.734], [1.306, 2.189, 23.749], [3.386, 2.782, 14.913], [3.062, 3.485, 23.388], [1.127, 6.351, 20.095], [6.563, 3.492, 23.393], [1.33, 3.641, 19.44], [4.816, 9.883, 23.809], [3.117, 2.435, 19.639], [10.06, 7.484, 21.791], [2.956, 7.425, 19.709], [8.293, 3.644, 20.038], [10.019, 6.746, 18.042], [0.189, 8.036, 16.539], [4.752, 10.398, 18.113], [6.566, 10.212, 21.996], [8.319, 9.889, 23.807], [6.528, 2.472, 19.701], [3.066, 4.956, 21.997], [3.013, 5.797, 18.529], [6.734, 7.567, 19.659], [10.062, 10.211, 21.985], [6.424, 1.177, 18.121], [3.061, 2.234, 21.801], [1.551, 6.623, 16.509], [4.816, 0.826, 22.287], [10.066, 8.738, 23.375], [1.314, 0.823, 22.274], [10.055, 2.238, 21.795], [10.36, 1.57, 17.928], [4.829, 3.688, 20.007], [1.35, 8.849, 19.604], [8.314, 2.196, 23.758], [4.816, 6.074, 22.285], [4.351, 5.141, 16.337], [3.067, 8.737, 23.379], [6.576, 7.49, 21.8], [3.07, 7.483, 21.796], [3.068, 10.208, 21.988], [4.81, 4.635, 23.817], [9.838, 10.124, 13.978], [3.81, 8.629, 18.411], [1.315, 7.441, 23.744], [4.781, 1.061, 20.103], [1.041, 5.321, 18.148], [8.038, 10.351, 18.231], [8.326, 7.446, 23.757], [6.565, 4.962, 22.003], [8.392, 6.285, 20.076], [8.314, 0.83, 22.28], [1.315, 6.069, 22.278], [4.955, 4.973, 18.351], [4.809, 2.192, 23.762], [8.117, 0.28, 16.242], [4.821, 7.442, 23.755], [8.315, 4.64, 23.813], [10.065, 4.956, 21.993], [4.89, 6.572, 20.086], [6.571, 8.739, 23.385], [10.061, 3.486, 23.384], [1.317, 9.883, 23.799], [1.36, 3.866, 16.594], [8.287, 8.886, 19.927], [6.422, 9.087, 18.309], [6.688, 3.781, 18.111], [1.795, 1.001, 14.0], [2.933, 0.894, 18.238], [1.494, 5.133, 13.413], [2.844, 1.622, 11.417], [8.383, 1.106, 19.914], [8.808, 0.83, 14.714], [5.879, 2.112, 15.429], [8.061, 4.902, 18.735], [10.329, 2.904, 16.706], [3.963, 7.798, 15.631], [9.868, 9.314, 18.035], [3.805, 3.223, 17.845], [4.648, 10.282, 11.51], [3.16, 3.772, 16.292]]}, "structure_after_r2SCAN": {"cell_angstrom": [10.5, 10.5, 29.0], "elements": "Si O Si O O O O O O Si O O O O Si Si O Si O Si O O O O Si O Si Si O O Si O O Si Si Si O O O Si O Si O O O Si Si Si Si O O O O O O O O O O O Si Si O O Si O O Si O O O O O O O Hf Hf O O Hf O O O Hf O O Hf O Hf O O Hf O Hf O O Hf Hf O O Hf O O Hf O O O O Hf Hf Hf O O O O O Hf O Hf O O O O O O O O Hf Hf O O O Hf Hf Hf O O O O O O Hf Hf O O O O O Ra O Ra O O Al Ra Al Al Ra O O O Al", "tags": "000101000011010100011110011110011111011001010010000110010001110111100011112121111121212121212111112212112121222211122122222112111221221212221222111111111111111111", "positions_angstrom": [[9.522, 5.212, 6.406], [1.116, 10.161, 7.616], [8.882, 2.516, 6.399], [1.951, 9.73, 11.457], [2.77, 6.05, 5.573], [8.09, 3.299, 12.361], [8.828, 3.955, 5.622], [6.67, 3.954, 8.972], [2.35, 8.626, 5.691], [1.227, 9.735, 6.026], [8.357, 8.26, 12.305], [7.32, 5.663, 11.728], [7.623, 1.512, 6.132], [4.4, 8.484, 9.83], [9.323, 7.994, 6.345], [3.374, 4.421, 9.154], [2.025, 3.406, 5.311], [4.542, 7.228, 8.856], [2.175, 1.933, 7.361], [3.117, 0.204, 10.871], [8.456, 1.186, 10.726], [0.825, 1.732, 9.612], [0.626, 2.896, 12.063], [5.944, 7.46, 8.037], [6.15, 8.318, 6.658], [0.471, 8.263, 12.93], [7.566, 7.207, 11.385], [9.801, 7.976, 9.476], [2.989, 0.297, 9.27], [8.635, 5.38, 7.773], [1.447, 2.0, 5.904], [6.79, 9.806, 10.21], [6.128, 2.202, 10.935], [5.484, 9.12, 10.832], [8.654, 4.68, 11.716], [1.514, 2.646, 10.798], [1.71, 0.561, 5.183], [4.276, 3.119, 9.386], [2.686, 7.276, 12.206], [3.375, 7.465, 6.141], [9.518, 6.581, 5.563], [7.48, 1.918, 11.819], [7.717, 8.217, 6.238], [4.215, 5.782, 9.532], [3.365, 7.484, 7.767], [2.111, 4.739, 6.287], [9.453, 8.591, 13.386], [8.258, 4.146, 8.748], [6.875, 0.624, 7.298], [3.033, 4.495, 7.582], [9.944, 7.774, 7.851], [7.205, 1.113, 13.208], [9.752, 5.478, 12.49], [5.924, 9.937, 6.75], [8.842, 2.826, 7.997], [9.569, 9.522, 9.932], [4.935, 7.755, 5.686], [0.576, 4.932, 6.785], [10.242, 9.147, 5.657], [0.667, 7.606, 10.313], [8.237, 10.401, 9.766], [5.797, 2.67, 9.413], [5.98, 1.523, 8.29], [8.423, 7.238, 9.982], [1.501, 8.15, 11.639], [9.006, 4.316, 10.155], [6.053, 7.816, 11.582], [1.67, 0.915, 8.514], [10.326, 1.927, 6.027], [8.086, 10.448, 8.143], [2.118, 4.068, 10.163], [9.119, 7.733, 14.71], [0.991, 9.572, 16.211], [9.118, 4.13, 17.57], [0.785, 4.647, 23.445], [0.67, 10.468, 18.027], [7.79, 6.092, 21.914], [4.135, 10.389, 15.786], [9.374, 2.198, 14.944], [9.489, 7.861, 19.388], [6.273, 6.184, 17.844], [0.673, 1.138, 19.82], [6.033, 2.256, 21.439], [9.533, 2.613, 19.375], [0.778, 2.203, 23.382], [2.976, 2.927, 14.563], [2.534, 3.499, 23.021], [0.593, 6.357, 19.749], [6.035, 3.506, 23.025], [0.826, 3.633, 19.117], [4.288, 9.897, 23.441], [2.622, 2.461, 19.273], [9.532, 7.499, 21.424], [2.445, 7.425, 19.329], [7.77, 3.648, 19.681], [9.505, 6.734, 17.706], [-0.284, 8.032, 16.251], [4.205, 10.39, 17.679], [6.038, 10.226, 21.628], [7.791, 9.904, 23.439], [5.994, 2.477, 19.321], [2.538, 4.97, 21.629], [2.5, 5.743, 18.256], [6.214, 7.568, 19.288], [9.534, 10.225, 21.618], [5.887, 1.162, 17.77], [2.533, 2.249, 21.433], [1.075, 6.618, 16.204], [4.288, 0.84, 21.919], [9.538, 8.753, 23.007], [0.786, 0.837, 21.906], [9.527, 2.253, 21.427], [9.887, 1.587, 17.6], [4.328, 3.715, 19.658], [0.84, 8.841, 19.275], [7.786, 2.211, 23.391], [4.288, 6.088, 21.918], [3.845, 5.212, 16.038], [2.539, 8.751, 23.011], [6.048, 7.504, 21.432], [2.541, 7.497, 21.429], [2.54, 10.222, 21.621], [4.282, 4.649, 23.449], [9.481, 10.15, 13.781], [3.267, 8.631, 18.038], [0.787, 7.456, 23.377], [4.257, 1.079, 19.764], [0.545, 5.328, 17.794], [7.494, 10.331, 17.921], [7.798, 7.46, 23.39], [6.037, 4.977, 21.636], [7.874, 6.278, 19.731], [7.786, 0.844, 21.913], [0.787, 6.083, 21.91], [4.462, 5.011, 17.974], [4.281, 2.206, 23.395], [7.648, 0.221, 15.978], [4.293, 7.457, 23.388], [7.787, 4.654, 23.446], [9.537, 4.97, 21.625], [4.382, 6.603, 19.726], [6.043, 8.754, 23.017], [9.533, 3.5, 23.017], [0.789, 9.897, 23.432], [0.912, 3.858, 16.292], [7.757, 8.869, 19.594], [5.875, 9.08, 17.97], [6.192, 3.784, 17.74], [1.393, 0.975, 13.871], [2.412, 0.917, 17.902], [1.542, 5.07, 13.167], [2.768, 1.698, 11.41], [7.856, 1.108, 19.581], [8.405, 0.796, 14.512], [5.475, 2.224, 15.14], [7.557, 4.899, 18.374], [9.874, 2.926, 16.392], [3.436, 7.849, 15.096], [9.363, 9.319, 17.747], [3.373, 3.204, 17.494], [4.545, 10.251, 11.54], [2.709, 3.802, 15.987]]}, "run_times": ["melt and quench of 2 cells with the learned potential PET-MAD, 64 runs (162 atoms): 1,942 to 4,843 s each on 4 vCPUs (AMD EPYC, Intel Xeon).", "r²SCAN relaxation, 128 runs (162 atoms): 213 to 3,487 s each on 16 vCPUs (AMD EPYC, Intel Xeon).", "HSE06 single point, 4 runs (162 atoms): 489 to 642 s each on 16 vCPUs (AMD EPYC)."]}